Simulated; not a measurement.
{"formula": "Li4PaS4", "space_group": "C2/m", "property": "magnetic ground state among collinear orders", "method": {"name": "r²SCAN", "program": "dft", "known_error": "On compounds of Ce, Yb and the actinides in our tests, it told rightly whether a magnet has a net moment or is an antiferromagnet in 29 of 41, and gave moments to 30 of 43 that have no magnetic order. Its competing phases and elements may have used any of our builds. Put on one zero, their energies agreed within 0.13 meV per atom in nine of ten, but about one magnetic run in fifty ended in another state."}, "notes": ["The moments are spins alone, and a site's is that within a sphere whose radius is about 0.4 of its atom's shortest bond.", "The values with spin–orbit coupling rest on a further run, with no atom moved and the spins started along c. All the others leave it out.", "Few compounds of Pa have been made, so a missing competing phase is likelier than usual.", "A partly filled 5f shell has several states in r²SCAN, and a calculation can end in one that is up to 0.1 eV per atom above the lowest, with another gap and another ranking of the magnetic orders. An order of the 5f electrons can distort a crystal far more here than it really does: in our tests it strained a cubic one by 3.5%.", "The moments on protactinium are the spins alone, without the orbital moment, which opposes the spin and is usually as large or larger. The real moments on protactinium, and their order, may be quite different, or they may vanish.", "r²SCAN puts the filled 5f levels of protactinium too high and the empty ones too low, so the real gap may be much wider than r²SCAN's.", "With spin–orbit coupling a gap in r²SCAN is usually too narrow, so it needn't be nearer the real one than the gap without."], "caution": "Some of these results are doubtful; see the notes after them.", "structure": {"cell": {"a": 18.575, "b": 4.065, "c": 6.56, "beta": 124.8}, "sites": [["Li", "4i", 0.0941, 0.5, 0.5471], ["Li", "4i", 0.3099, 0, 0.6957], ["Pa", "2a", 0, 0, 0], ["S", "4i", 0.1518, 0, 0.46], ["S", "4i", 0.437, 0, 0.1393]], "relaxed_in": "r²SCAN", "starting_structure": "a calculated one from the Alexandria database"}, "values": {"magnetic_order": "antiferromagnetic", "kind_of_order_is_decided_in_this_method": true, "net_moment_μB_per_formula_unit": 0.0, "site_moments_μB": {"Pa": [0.91, -0.91]}, "with_spin_orbit": {"sizes_of_spin_moments_μB": {"Pa": 0.84}}, "without_it_on_the_same_k_points": {"sizes_of_spin_moments_μB": {"Pa": 0.91}}, "list_of_orders_from_another_structure_or_filling": [{"order": "the ground state's order (spins opposed in all of the Pa–Pa pairs at 4.07 Å, half at 7.16 Å and half at 7.99 Å)", "energy_meV_per_magnetic_atom": -1.5}, {"order": "spins opposed in none of the Pa–Pa pairs at 4.07 Å, all at 7.16 Å and none at 7.99 Å", "energy_meV_per_magnetic_atom": 0.0}, {"order": "parallel spins", "energy_meV_per_magnetic_atom": 0}, {"order": "spins opposed in none of the Pa–Pa pairs at 4.07 Å, all at 7.16 Å and all at 7.99 Å", "energy_meV_per_magnetic_atom": 0.1}]}, "ground_state": {"method": "r²SCAN", "program": "dft", "energy_above_hull_meV_per_atom": 2}, "notes_on_the_results": {"notes": ["By their coarse meshes of k-points, the list's energies can be several meV off.", "The runs in the list of orders had another structure, spin state or filling of the orbitals than the ground state, so their energies don't measure the coupling of its spins.", "The crystal's relaxation moved far from the starting structure.", "Spins are opposed in all of the Pa–Pa pairs at 4.07 Å. The spins form alternating (−1 1 1) layers, 3.4 Å apart.", "This is the lowest state found from 15 collinear starts. The list's distances and energies, per Pa, are from rougher runs with fewer k-points, on one structure from earlier in the search, far from the final one. With the two compared states relaxed and with the full k-points, this state lies 2.9 meV per Pa below parallel spins. The list leaves out further states, from +0.1 up.", "Parallel spins gain 197 meV per Pa by a distortion that changes the crystal's symmetry, to which an opposed order led, and the comparison allows for that. Much of that gain may come from another filling of the f orbitals, and not from the atoms' moves."]}}